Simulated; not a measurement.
{"formula": "BaCoGe2", "space_group": "Cmcm", "property": "magnetic moments under pressure", "method": {"name": "r²SCAN, from cells of slightly less and more volume with the shape and atoms relaxed, at 0 K", "program": "dft", "known_error": "In our tests of r²SCAN on three strongly magnetic metals, the net moment's fall with pressure was within 12% of the measured one in two of them, but three times too small in YFe₂, and in 29 crystals whose d ln m/d ln V was 1 or more, another meta-GGA found no magnetic order in half, and typically differed by a factor of two in the rest."}, "notes": ["The remaining notes are on the crystal's structure and ground state.", "r²SCAN puts the magnetic metals Cr, Fe and Co too low in energy beside many of their compounds, so one that has been made can seem unstable, most of all where that element is among its competing phases.", "r²SCAN can give a metal moments that are too large, or that the real one lacks, and can choose the wrong order."], "caution": "The crystal's structure or ground state is in some doubt; see the notes after the results.", "structure": {"cell": {"a": 4.747, "b": 18.044, "c": 4.193}, "sites": [["Ba", "4c", 0, 0.1068, 0.25], ["Co", "4c", 0, 0.3195, 0.25], ["Ge", "4c", 0, 0.4587, 0.25], ["Ge", "4c", 0, 0.7507, 0.25]], "relaxed_in": "r²SCAN", "starting_structure": "a guess, made by putting other elements into a known structure and scaling its cell"}, "values": {"log_moment_slope_with_log_volume": 1.0, "hydrostatic_bulk_modulus_GPa": 54.7}, "ground_state": {"method": "r²SCAN", "program": "dft", "energy_above_hull_meV_per_atom": 160, "magnetic_order": "antiferromagnetic"}, "notes_on_the_results": {"notes": ["With 2% less and more volume (steps of 0.02 in ln V), and the shape and atoms relaxed, in the same magnetic order, the pressure changes by +1.17 and −1.02 GPa, which is a bulk modulus of 54.7 GPa. Each 1% of volume changes a by 0.56%, b by 0.28% and c by 0.16%.", "The integral of the spin density's size, which is 0.50 μB per atom, changes by −2.07% when squeezed and by +1.92% when stretched, so d ln m/d ln V is 1.00.", "The remaining notes are on the crystal's structure and ground state.", "In its magnetic order, a distortion strains the crystal by up to 0.7% and shifts atoms by up to 0.05 Å, which is averaged out in the structure that is given."]}, "run_times": {"this_property": ["r²SCAN relaxation in a fixed cell, 9 runs (16 atoms, 252 k-points, spin-polarised): from 42 s (3 steps) to 2.3 min (4 steps) on 16 vCPUs, summing to 12 min."]}}